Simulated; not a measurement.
{"formula": "Ba3EuBr8", "space_group": "I4/mmm", "property": "magnetic ground state among collinear orders", "method": {"name": "r²SCAN+rVV10", "program": "dft", "known_error": "On compounds whose moments are Eu's in our tests, it told rightly whether a magnet has a net moment or is an antiferromagnet in 40 of 65, gave a net moment to 25 of the 51 antiferromagnets, and gave moments to all 6 that have no magnetic order. Its competing phases and elements may have used any of our builds. Put on one zero, their energies agreed within 0.13 meV per atom in nine of ten, but about one magnetic run in fifty ended in another state."}, "notes": ["The moments are spins alone, and a site's is that within a sphere whose radius is about 0.4 of its atom's shortest bond.", "r²SCAN can make the volume of a compound of divalent Eu 5% too small.", "r²SCAN puts europium's filled 4f states too high, so the real gap may be much wider than r²SCAN's."], "caution": "Some of these results are doubtful; see the notes after them.", "structure": {"cell": {"a": 7.574, "c": 15.137}, "sites": [["Ba", "2a", 0, 0, 0], ["Ba", "4d", 0, 0.5, 0.25], ["Eu", "2b", 0, 0, 0.5], ["Br", "16m", 0.244, 0.244, 0.3778]], "relaxed_in": "r²SCAN+rVV10", "starting_structure": "a calculated one, made by putting other elements into a structure from the Materials Project or the Crystallography Open Database and relaxing it with the learned potential PET-OMat"}, "values": {"magnetic_order": "ferromagnetic", "kind_of_order_is_decided_in_this_method": false, "net_moment_μB_per_formula_unit": 7.0, "magnetisation_T": 0.19, "site_moments_μB": {"Eu": 6.94}}, "ground_state": {"method": "r²SCAN+rVV10", "program": "dft", "energy_above_hull_meV_per_atom": 31}, "notes_on_the_results": {"notes": ["The magnetic order is undecided, since the lowest states are too close to rank with confidence. One of them has opposed spins and no net moment, and the values are for another. The spins lie 7.6 Å or more apart and hardly couple, so they would be paramagnetic at all but the lowest temperatures.", "This is the lowest state found from four collinear starts. With the full k-points, and relaxed only where that promised a gain, the best other state, in which the share of Eu–Eu pairs that are opposed is none at 7.57 Å and all at 9.27 Å, lies within 0.1 meV per Eu of it."]}}